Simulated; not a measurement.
{"formula": "NbNiIrAl", "space_group": "I-4m2", "property": "relaxed structure and formation energy", "method": {"name": "r²SCAN", "program": "dft", "known_error": "On magnetic metals in our tests, it missed measured formation enthalpies by 0.08 eV per atom and volumes by 2% on average. Its competing phases and elements may have used any of our builds. Put on one zero, their energies agreed within 0.13 meV per atom in nine of ten, but about one magnetic run in fifty ended in another state."}, "notes": ["A learned potential took the relaxation's first steps, and DFT finished it. No distortion of lower symmetry was looked for, except any that an order of spins or orbitals brings, so the crystal may be unstable against one.", "The values with spin–orbit coupling rest on a further run, with no atom moved and the spins started along c. All the others leave it out.", "The hull is built from a list of measured and predicted phases of these elements, in the same method. Most of those were relaxed by a learned potential and then loosely by DFT, which in a few left the potential's cell as it was.", "In our tests the cohesive energies of 22 transition metals missed by 0.4 eV per atom on average, and a compound carries its elements' errors in proportion.", "The states at the Fermi level are averaged over about 0.1 eV.", "The formation energy is relative to bcc Nb, ferromagnetic fcc Ni, fcc Ir and fcc Al.", "Our list of phases has no other structure of this formula, so none was compared.", "r²SCAN can give a metal moments that are too large, or that the real one lacks, and can choose the wrong order."], "structure": {"cell": {"a": 4.077, "c": 6.885}, "sites": [["Nb", "2a", 0, 0, 0], ["Ni", "2c", 0, 0.5, 0.25], ["Ir", "2d", 0, 0.5, 0.75], ["Al", "2b", 0, 0, 0.5]], "relaxed_in": "r²SCAN", "before_relaxation": {"source": "a calculated one from the Alexandria database", "space_group": "I-4m2", "cell": {"a": 4.071, "c": 7.044}, "sites": [["Nb", "2a", 0, 0, 0], ["Ni", "2c", 0, 0.5, 0.25], ["Ir", "2d", 0, 0.5, 0.75], ["Al", "2b", 0, 0, 0.5]]}}, "values": {"formation_energy_eV_per_atom": -0.623, "energy_above_hull_meV_per_atom": 56, "cohesive_energy_eV_per_atom": 6.07, "band_gap_eV": 0.0, "states_at_fermi_level_per_eV_per_atom": 0.13, "unenhanced_sommerfeld_coefficient_mJ_per_K2_per_mol_of_atoms": 0.31, "density_g_per_cm3": 10.76, "volume_Å3_per_atom": 14.3, "magnetic_order": "ferromagnetic", "kind_of_order_is_decided_in_this_method": true, "net_moment_μB_per_formula_unit": 1.03, "formation_energy_with_spin_orbit_eV_per_atom": -0.619, "band_gap_with_spin_orbit_eV": 0.0, "states_at_fermi_level_with_spin_orbit_per_eV_per_atom": 0.14, "dimensions_of_bonding": 3, "is_polar": false, "nearest_neighbours_Å": {"Nb–Ir": 2.67, "Nb–Ni": 2.67, "Ni–Al": 2.67}, "neighbours": {"Nb": "4 Ni at 2.67 Å, 4 Ir at 2.67 Å and 4 Al at 2.88 Å [cuboctahedron]", "Ni": "4 Nb at 2.67 Å, 4 Al at 2.67 Å and 4 Ir at 2.88 Å [cuboctahedron]", "Ir": "4 Nb at 2.67 Å, 4 Al at 2.67 Å and 4 Ni at 2.88 Å [cuboctahedron]", "Al": "4 Ni at 2.67 Å, 4 Ir at 2.67 Å and 4 Nb at 2.88 Å [cuboctahedron]"}, "lowest_mixture_of_other_formulas": [{"formula": "NbIr3Al2", "space_group": "P4/mmm", "share_of_atoms": 0.409, "formation_energy_eV_per_atom": -0.943, "structure_is_from": "Alexandria"}, {"formula": "NiAl", "space_group": "Pm-3m", "share_of_atoms": 0.227, "formation_energy_eV_per_atom": -0.676, "structure_is_from": "the Materials Project"}, {"formula": "Nb3Ir", "space_group": "Pm-3n", "share_of_atoms": 0.182, "formation_energy_eV_per_atom": -0.487, "structure_is_from": "the Materials Project"}, {"formula": "NbNi3", "space_group": "Pmmn", "share_of_atoms": 0.182, "formation_energy_eV_per_atom": -0.281, "structure_is_from": "the Materials Project"}], "energy_above_that_mixture_meV_per_atom": 56}, "notes_on_the_results": {"notes": ["It has no gap, as the valence and conduction bands overlap, by at least 0.52 eV.", "With spin–orbit coupling it has no gap, as the valence and conduction bands, of both spins together, overlap by at least 0.41 eV. Without it there is none, as they overlap by at least 0.49 eV. The two overlaps come from different k-points, so a change in them needn't all be the coupling's."]}, "run_times": {"relaxation_and_ground_state": ["The learned potential PET-OMat, first guess at the structure, which DFT may not use (4 atoms): 8 s on 4 vCPUs (Intel Xeon).", "r²SCAN single point, 9 runs: from 5 s (4 atoms, 144 k-points, spin-polarised) to 23 s (16 atoms, 144 k-points, spin-polarised, light settings) on 4 vCPUs (AMD EPYC), summing to 1.9 min.", "r²SCAN single point, 3 runs (spin-polarised): from 8 s (16 atoms, 144 k-points, light settings) to 18 s (16 atoms, 180 k-points, light settings) on 16 vCPUs (AMD EPYC), summing to 42 s.", "r²SCAN relaxation (4 atoms, 9×9×9 k-mesh, spin-polarised, 6 steps): 17 s on 4 vCPUs (AMD EPYC).", "r²SCAN relaxation, 2 runs (spin-polarised, 4 steps): 16 s (4 atoms, 3,888 k-points) and 16 s (8 atoms, 810 k-points) on 16 vCPUs (AMD EPYC).", "r²SCAN single point with band energies, 2 runs (4 atoms, 3,888 k-points, spin-polarised): 9 s (bands at 301 k-points) and 25 s (bands at 1,204 k-points) on 16 vCPUs.", "r²SCAN single point with band energies, 2 runs (4 atoms, 3,888 k-points, spin-polarised): 23 s (bands at 6 k-points) and 24 s (bands at 16 k-points) on 4 vCPUs (AMD EPYC).", "r²SCAN single point with density of states (4 atoms, 14×14×14 k-mesh, spin-polarised): 24 s on 16 vCPUs (Intel Xeon).", "r²SCAN+SOC single point with density of states (4 atoms, 14×14×14 k-mesh): 26 s on 16 vCPUs (AMD EPYC).", "r²SCAN+SOC single point with band energies (4 atoms, 14×14×14 k-mesh, bands at 16 k-points): 19 s on 16 vCPUs (AMD EPYC).", "Together these used 60 vCPU-minutes."]}}